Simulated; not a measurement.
{"formula": "AgZnGa2", "space_group": "P4/mmm", "property": "optical response and colour of a metal", "method": {"name": "r²SCAN", "program": "dft", "known_error": "In our tests on 21 metals, its reflectance near 633 nm missed the measured one by 4 percentage points in the median, but by 19 to 28 in copper, TiN and AuAl₂, and in an earlier test by 38 in VN."}, "notes": ["The spectrum is that of independent particles, without local fields or spin–orbit coupling. The free electrons' damping isn't calculated, but taken as 0.1 eV. The transitions between bands are smeared by 0.1 eV, and their lifetimes, which would smooth peaks and dips, are left out.", "A reflectance is a flat surface's at normal incidence, and the colour is that of its mirror reflection in daylight. They and ε are means over polarisations. The film is free-standing and has that mean ε, and the sunlight is AM1.5G. The sphere is far smaller than the wavelength, and a value for a range is a mean over photon energy. The dip is the lowest clear local minimum from 390 to 750 nm, and its place is only rough.", "r²SCAN puts the filled d bands of Ag too high, so any transitions from them begin too low, in a true metal by some tenths of an eV.", "The lowest plasmon is taken as the first energy at which ε₁ rises through zero with an ε₂ under 2, or under 5 if that zero is sharp. The strongest peak of energy loss can lie far higher. Over 8 eV ε₁ often grazes zero, so the plasmon can be many eV wide, and another zero could have counted. Its energy hasn't been tested against measurement."], "structure": {"cell": {"a": 4.017, "c": 4.102}, "sites": [["Ag", "1a", 0, 0, 0], ["Zn", "1c", 0.5, 0.5, 0], ["Ga", "2e", 0, 0.5, 0.5]], "relaxed_in": "r²SCAN", "starting_structure": "a calculated one from the Alexandria database"}, "values": {"unscreened_plasma_energy_of_free_electrons_eV": 10.06, "least_unscreened_plasma_energy_over_polarisations_eV": 9.58, "polarisation_of_plasmon_and_onset": "none, as they are those of the mean ε", "lowest_plasmon_eV": 13.43, "interband_onset_eV": null, "reflectance_percent": {"450 nm": 84, "550 nm": 81, "633 nm": 76, "650 nm": 77}, "permittivity_at_633_nm": {"ε1": -25, "ε2": 19}, "dip_in_reflectance": {"wavelength_nm": 620, "reflectance_percent": 76}, "interband_ε2": {"0.5 eV": 88, "0.75 eV": 38, "1 eV": 40, "1.25 eV": 24, "1.5 eV": 17, "2 eV": 18, "3 eV": 7.9, "5 eV": 2.3}, "plasmonic_quality_−ε1/ε2_at_633_nm": 1.3, "colour_CIELAB": {"L*": 92, "a*": -2, "b*": -3, "C*": 4}, "sunlight_absorbed_by_an_opaque_piece_percent": 14, "daylight_through_a_10_nm_film_percent": 14, "width_of_hyperbolic_range_eV": 0.0, "absorption_of_a_small_sphere_in_water_um2_per_um3": {"400 to 700 nm": 5.7, "700 to 1350 nm": 1.4}, "mean_interband_ε2_from_800_to_2500_nm": 35}, "ground_state": {"method": "r²SCAN", "program": "dft", "energy_above_hull_meV_per_atom": 132, "magnetic_order": "none"}, "notes_on_the_results": {"notes": ["The free electrons' plasma energy is 10.06 eV (10.3 across c and 9.6 along c). With the transitions between bands, the lowest plasmon lies at 13.43 eV, where the mean ε₁ rises through zero and ε₂, with the free electrons' part, is 0.65.", "Up to 8 eV, the mean ε₂ of the transitions between bands has local peaks of 21 at 2.2 eV and 2.7 at 6.2 eV. It is already over 1 at 0.3 eV, the lowest energy that is looked at, so no onset is given. A clear window, in which it stays under 1 just above the plasmon, is looked for only where the plasmon lies under 5 eV.", "At 633 nm, by axis, ε is −36 + 19i across c and −2.8 + 20i along c. Depending on the polarisation, it reflects 86% across c and 56% along c, a contrast of 30 points.", "Between 0.5 and 5 eV, a small sphere of it in water absorbs with its most prominent peak at 1.90 eV, where its cross-section for each volume is 5.5 μm² per μm³ and ε is −5.2 + 18i for the polarisation that absorbs most. By 5 eV that cross-section has risen further, to 151. The sphere's plasmon needs ε₁ near −3.5 and a small ε₂."]}, "run_times": {"this_property": ["r²SCAN single point with independent-particle optics (4 atoms, 864 k-points, 53 bands, k·p interpolation between the k-points): 44 s on 4 vCPUs (Intel Xeon)."]}}